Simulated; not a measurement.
{"formula": "Ti4CuZnN2", "space_group": "P-6m2", "property": "plasma frequency and Fermi velocity", "method": {"name": "r²SCAN", "program": "The DFT code and BoltzTraP2 26.3.1", "known_error": "In our tests on 28 metals, its plasma frequencies missed the measured ones by 13% in the median and were mostly too high, most of all in the magnets Fe and FeSn, at 1.7 and 2.6 times the measured."}, "notes": ["BoltzTraP2 interpolated the bands from 2728 irreducible k-points. The sums over the Fermi surface are at 300 K, without spin–orbit coupling. The plasma frequency is Drude's, unscreened. All electrons are taken to have one mean free path λ, which isn't calculated. Correlations that make electrons heavier are left out."], "values": {"plasma_frequency_eV": 3.24, "rms_fermi_velocity_1e5_m_per_s": 3.29, "resistivity_times_mean_free_path_1e-16_ohm_m2": 16.3, "lowest_plasma_frequency_eV": 1.86, "highest_plasma_frequency_eV": 3.74, "resistivity_times_mean_free_path_along_best_axis_1e-16_ohm_m2": 12.5, "resistivity_times_mean_free_path_along_worst_axis_1e-16_ohm_m2": 40.6}, "structure": {"cell": {"a": 2.981, "c": 13.209}, "sites": [["Ti", "2g", 0, 0, 0.3325], ["Ti", "2h", "1/3", "2/3", 0.1591], ["Cu", "1a", 0, 0, 0], ["Zn", "1d", "1/3", "2/3", 0.5], ["N", "2i", "2/3", "1/3", 0.2466]], "relaxed_in": "r²SCAN", "starting_structure": "a calculated one from the Open Quantum Materials Database"}, "ground_state": {"method": "r²SCAN", "program": "dft", "energy_above_hull_meV_per_atom": 79, "magnetic_order": "none"}, "notes_on_the_results": {"notes": ["The plasma frequency is 3.74 eV in the ab plane and 1.86 along c, with a root mean square of 3.24. On their own k-mesh, these sums have 0.47 states per eV and atom at the Fermi level.", "The resistivity times λ is 12.5 × 10⁻¹⁶ Ω m² in the ab plane and 40.6 along c, with a harmonic mean of 16.3."]}, "run_times": {"this_property": ["r²SCAN single point with band energies, 2 runs (8 atoms, 507 k-points): 14 s (bands at 90 k-points) and 19 s (bands at 156 k-points) on 4 vCPUs (AMD EPYC).", "r²SCAN single point with band energies, 8 runs (8 atoms, 507 k-points): from 10 s (bands at 384 k-points) to 42 s (bands at 320 k-points) on 16 vCPUs, summing to 2.5 min.", "BoltzTraP2, band interpolation and Boltzmann transport, 5 runs (8 atoms, 4 bands): from 4 s (90 irreducible k-points) to 87 s (2,728 irreducible k-points) on 4 vCPUs (AMD EPYC), summing to 1.9 min.", "Together these used 50 vCPU-minutes."]}}